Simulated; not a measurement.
{"formula": "Ni2CoCl6", "space_group": "C2/m", "property": "band gap", "method": {"name": "HSE06, without phonons or spin–orbit coupling", "program": "dft", "known_error": "In our tests on 44 magnetic insulators of 3d metals, HSE06 missed the measured gap, mostly an edge of absorption, by 0.7 eV on average, and was usually too wide."}, "notes": ["Whether the gap is direct is judged in the zone of the magnetic cell, which is twice as large as the crystal's primitive cell and folds its bands.", "Excitations within a partly filled d shell can absorb light far below this gap.", "The remaining notes are on the crystal's structure and ground state.", "r²SCAN+U+rVV10 can choose the wrong magnetic order, or give one to a crystal that really has none."], "structure": {"cell": {"a": 12.974, "b": 3.494, "c": 8.344, "beta": 105.53}, "sites": [["Ni", "4i", 0.3326, 0, 0.6649], ["Co", "2a", 0, 0, 0], ["Cl", "4i", 0.0357, 0, 0.3033], ["Cl", "4i", 0.2993, 0, 0.3675], ["Cl", "4i", 0.365, 0, 0.9626]], "relaxed_in": "r²SCAN+U+rVV10 (U = 2.4 eV on Ni and 2.3 eV on Co)", "starting_structure": "a calculated one from the Alexandria database"}, "values": {"band_gap_eV": 4.19, "gap_type": "indirect", "least_direct_gap_eV": 4.23, "sizes_of_the_largest_moments_within_atomic_spheres_μB": {"Co": 2.68, "Ni": 1.68, "Cl": 0.14}}, "ground_state": {"method": "r²SCAN+U+rVV10", "program": "dft", "energy_above_hull_meV_per_atom": 1, "band_gap_eV": 3.13, "magnetic_order": "antiferromagnetic"}, "run_times": {"this_property": ["HSE06 single point with band energies (18 atoms, 24 k-points, bands at 5 k-points, spin-polarised): 2.1 min on 16 vCPUs (Intel Xeon)."]}}